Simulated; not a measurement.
{"material": "amorphous Al₄₂Ba₃₄B₂₄ oxynitride with 11% N", "nominal_atomic_percent": {"Al": 18.58, "B": 10.62, "Ba": 15.04, "N": 6.13, "O": 49.63}, "how_its_cells_were_made": "The learned potential PET-MAD-S 1.6 cooled 6 melts of about 100 atoms (starting temperature 3700 to 4400 K) at 100 to 120 K/ps, with its pressure corrected to DFT's, to 45% of their starting temperature, and then to 300 K in a few ps. VASP, in r²SCAN+rVV10 without spin, then relaxed each glass's atoms and volume at 0 K. Springs kept the hot anions from pairing. So fast a quench leaves more disorder than a real glass has, and the composition may really crystallise or unmix.", "caution": "Some of these results are doubtful; see the notes after them.", "cell": "Number 3 of 6. One cell's values scatter about the glass's.", "atoms_in_the_cell": {"Al": 18, "B": 10, "Ba": 15, "N": 6, "O": 48}, "structure": {"method": "A learned potential's quench, last relaxed in r²SCAN+rVV10 by our DFT code.", "cubic_cell_side_angstrom": 11.429, "positions_angstrom": {"Al": [[1.03, 8.11, 2.86], [10.58, 10.6, 0.49], [10.36, 7.68, 7.05], [2.13, 2.06, 5.77], [3.88, 9.11, 2.67], [9.13, 5.56, 6.38], [4.07, 7.57, 7.19], [1.04, 1.69, 9.19], [7.44, 3.92, 4.77], [2.85, 6.32, 2.46], [10.26, 7.86, 10.54], [7.46, 3.99, 10.58], [2.05, 10.5, 4.72], [8.01, 6.31, 0.13], [10.16, 1.55, 0.04], [4.38, 4.88, 5.34], [7.72, 2.25, 1.75], [6.87, 3.69, 7.55]], "B": [[9.84, 9.09, 3.01], [4.52, 5.31, 8.24], [11.21, 9.5, 5.93], [4.74, 10.55, 0.1], [4.26, 3.05, 7.02], [0.84, 7.06, 0.54], [11.38, 2.11, 6.33], [6.31, 9.96, 9.83], [3.38, 4.03, 2.51], [4.42, 9.34, 5.39]], "Ba": [[10.02, 5.08, 2.32], [7.5, 9.97, 1.39], [8.85, 0.81, 8.34], [11.27, 4.63, 9.48], [5.86, 5.0, 2.0], [5.26, 1.38, 4.18], [4.34, 2.98, 10.12], [7.04, 7.54, 4.45], [1.3, 5.31, 5.66], [2.38, 1.09, 0.83], [7.47, 7.46, 8.52], [0.91, 9.53, 8.66], [3.92, 7.15, 10.64], [9.9, 0.82, 3.9], [3.99, 10.96, 8.33]], "N": [[1.87, 7.59, 1.22], [3.51, 3.3, 5.82], [5.55, 9.53, 10.82], [11.23, 6.52, 11.37], [1.01, 1.96, 7.32], [5.08, 4.2, 7.49]], "O": [[0.52, 2.57, 5.06], [7.91, 6.45, 1.86], [2.65, 0.69, 4.76], [10.2, 9.71, 6.83], [4.28, 7.42, 2.45], [9.44, 2.5, 1.33], [3.8, 2.77, 2.44], [10.07, 1.77, 6.35], [3.65, 6.37, 5.97], [3.55, 4.91, 3.61], [8.54, 7.85, 10.92], [6.79, 3.01, 0.46], [8.7, 9.24, 3.69], [7.24, 2.99, 9.14], [5.23, 8.69, 6.3], [8.94, 4.87, 10.99], [9.18, 0.05, 11.19], [10.7, 1.98, 9.83], [5.17, 6.56, 8.18], [1.5, 6.58, 3.55], [1.82, 2.85, 10.25], [7.97, 5.03, 7.54], [7.1, 2.75, 6.05], [4.35, 1.84, 7.63], [2.18, 9.47, 3.24], [6.94, 10.28, 8.78], [3.02, 4.83, 1.41], [6.52, 5.6, 10.8], [3.17, 9.68, 5.83], [4.29, 10.23, 1.39], [4.51, 0.31, 10.95], [10.32, 7.72, 8.8], [11.11, 9.34, 10.91], [0.33, 10.45, 5.1], [1.81, 0.17, 9.58], [4.85, 9.63, 4.1], [3.18, 8.38, 8.44], [3.44, 5.2, 9.05], [8.91, 4.88, 4.8], [6.03, 5.02, 4.72], [0.01, 0.64, 0.88], [0.35, 8.23, 6.07], [10.73, 5.81, 7.03], [7.32, 0.72, 2.48], [10.12, 10.09, 2.08], [7.45, 3.28, 3.15], [10.74, 8.06, 3.12], [8.78, 7.31, 6.31]]}}, "density": {"method": "The volume that VASP's r²SCAN+rVV10 gave after the learned potential's quench.", "known_error": "It was 4% from the measured density (root mean square) in 45 oxide glasses and dense films.", "g_per_cm3": 3.9}, "thermal_conductivity": {"method": "Calculated by the harmonic theory of Allen and Feldman, in r²SCAN+rVV10 without spin, by our plane-wave PAW DFT code. That relaxed the cell's atoms again at its volume, to 0.003 eV/Å, and found its force constants by perturbation theory, at 500 eV and Γ. They were interpolated to 4×4×4 wavevectors, with the long-ranged forces of the Born charges. A mode's diffusivity sums its couplings to the others by the heat flux, and we gave that sum's delta function a Gaussian's standard deviation of 1.2 meV, which is four spacings of the lower half of the modes. The modes have Bose–Einstein statistics, and the structure is frozen at every temperature. Anharmonicity, the long free paths of sound waves, any electrons' heat and a film's interfaces are left out.", "known_error": "It usually reads low, and it failed its check on films. For about 55 bulk oxide glasses at room temperature, it gave a median 0.8 of the measured value, and 0.65 to 1.1 for eight in ten. About a quarter of those were measured as diffusivities, which we multiplied by our own heat capacities. For 19 oxide and nitride films the median was 0.8 too, but that range was 0.5 to 1.6, and it predicted the changes between one laboratory's films no better than assuming none. In–Zn and In–Ga–Zn oxides read 0.45 to 0.75, and no oxide of Hf or Zr could be checked. Other temperatures are nearly unchecked, and the cold values can be much lower still, as Si₃N₄'s was at 100 K.", "cautions": ["Some of these results are doubtful; see the notes after them."], "at_300_k_w_per_m_k": 0.493, "along_x_y_and_z_at_300_k_w_per_m_k": [0.432, 0.483, 0.564], "by_temperature_w_per_m_k": {"100 K": 0.294, "150 K": 0.374, "200 K": 0.428, "250 K": 0.466, "300 K": 0.493, "400 K": 0.528, "500 K": 0.548, "600 K": 0.561}, "notes_on_the_results": {"cautions": ["In this cell, some interpolated modes away from Γ are imaginary, and are left out."]}}, "dielectric_response": {"method": "Perturbation theory in r²SCAN+rVV10 by our DFT code, on a shifted 2×2×2 mesh, with the ions' part from the harmonic modes at Γ. One soft mode can dominate that part in a cell.", "known_error": "These weren't themselves checked against measurements. In 356 oxide cells both constants were a median 2% above those of a method in VASP, whose static constant erred by about 25% against measured oxides. That one was 1.6 to 1.8 times too high for five of nine films with much La or Zr, and only 0.4 to 0.6 of the four highest measured constants, those of Nb₂O₅, SrTa₂O₆, LaLuO₃ and a bismuth borate.", "electronic_dielectric_constant": 2.92, "static_dielectric_constant": 11.4, "mean_born_charges_e": {"Al": 2.51, "B": 1.75, "Ba": 2.62, "N": -2.04, "O": -1.87}}, "notes_on_the_results": {"caution": ["In this cell, as last relaxed in r²SCAN+rVV10 by our DFT code, boron has only two neighbours within 2 Å at 2 of 10 sites. The learned potential's fast quench often leaves such atoms, which a real glass needn't have. In r²SCAN+rVV10, cells with them typically have a harmonic mode at 1,800 to 2,100 cm⁻¹, which cells without them lack."]}, "run_times": ["r²SCAN+rVV10 relaxation, perturbation theory with a field and Allen–Feldman sums in our DFT code (97 atoms): 451 s on 16 vCPUs (AMD EPYC)."]}